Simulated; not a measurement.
{"formula": "BiTeCl", "space_group": "P6_3mc", "property": "an insulator's band gap by Slater's half-occupation idea, a semilocal stand-in for GW", "method": {"name": "the DFT-1/2 method, starting from the crystal as relaxed in r²SCAN+rVV10", "program": "VASP 6.6.1; Quantum ESPRESSO 7.5 for the free atoms' tabulated potentials", "run_in": "PBEsol-1/2", "in_general": "Ferreira, Marques and Teles's method (2008) adds to PBEsol the change in an atom's potential on losing half an electron, cut off to give the widest gap. It is self-consistent, without spin–orbit coupling. Against Tran and Blaha's measured gaps (2017), ours average 0.3 eV too wide for 32 semiconductors (at worst 1.0), and too narrow for five wide-gap oxides (0.5), seven wide-gap halides (1.0), and copper(I) oxide and halides (0.9). Quantum ESPRESSO's atomic code gives that change in the potential, and VASP the levels. Our own scripts trim the change, add it to the PAW data, choose the shells and radii, and find the band edges.", "caveats": ["Its base functional and its rule for d shells were kept here partly because the alternatives overshot measured gaps further, and this crystal may have been among those compared."]}, "caution": "Some of these results are doubtful; see the notes after them.", "structure": {"cell": {"a": 4.257, "c": 12.628}, "sites": [["Bi", "2b", "1/3", "2/3", 0], ["Te", "2b", "1/3", "2/3", 0.3619], ["Cl", "2a", 0, 0, 0.1324]], "relaxed_in": "r²SCAN+rVV10", "starting_structure": "a calculated one from the Materials Project"}, "values": {"band_gap_in_PBEsol-1/2_in_eV": 2.2, "excess_of_the_least_direct_gap_over_the_band_gap_in_PBEsol-1/2_in_eV": 0.04}, "notes_on_the_results": {"notes": ["Band gap in PBEsol-1/2, by VASP, on the structure that r²SCAN+rVV10 gave: 2.20 eV, indirect, from a point near k = (0.07, 0, 0) to Γ. At their nearest, the two edges' k-points lie 0.11 Å⁻¹ apart. The least direct gap is 2.24 eV, at Γ. Here k is in the reciprocal axes of the conventional cell.", "In plain PBEsol, the valence top's projection on the atoms' orbitals is 56% Te p, 18% Bi s and 18% Cl p. Cl 3p held at least a quarter of the top at a later stage, once another shell had been corrected. Half an electron was taken from each of Te 5p and Cl 3p.", "The radii were scanned on a coarser k-mesh, where plain PBEsol gives a gap of 1.15 eV. Each shell was scanned with the other kept shells corrected. With Te 5p's potential cut off at 1.88, 2.20 and 2.57 Å, the gap is 2.06, 2.20 and 2.06 eV, against 1.37 without it, so 2.19 Å was taken, at the peak of a curve through those. With Cl 3p's potential cut off at 1.40, 1.64 and 1.92 Å, the gap is 2.17, 2.20 and 2.17 eV, against 1.89 without it, so 1.64 Å was taken.", "With the correction, Bi 6s holds 19% of the top on that mesh, short of the quarter from which a shell is corrected. Correcting it too would give 2.30 eV there, in place of 2.20. That threshold is only a convention, and a like crystal may fall on its other side.", "With the correction, the projection is 63% Te p, 18% Bi s and 11% Cl p at the valence top, and 75% Bi p and 12% Te s at the conduction bottom. The tin and lead chalcogenides that we tested have such a top too, and their gaps came out too wide by about 0.6 eV or more, partly for want of spin–orbit coupling.", "Band gap in r²SCAN+rVV10 itself, by our DFT code in the ground state: 1.51 eV, indirect, from a point near k = (0.03, 0.02, 0) to Γ."], "on_the_method": {"caveats": ["With the correction, the projection is 63% Te p, 18% Bi s and 11% Cl p at the valence top, and 75% Bi p and 12% Te s at the conduction bottom. The tin and lead chalcogenides that we tested have such a top too, and their gaps came out too wide by about 0.6 eV or more, partly for want of spin–orbit coupling."]}}, "run_times": {"this_calculation": ["VASP, PBEsol-1/2 ground state and band-edge search, with the coarser runs that choose the correction (6 atoms, 54 k-points): 3.0 min on 16 vCPUs (AMD EPYC)."]}}